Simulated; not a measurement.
{"formula": "Se2S", "space_group": "P1", "property": "phonon spectrum", "method": {"name": "harmonic phonons by finite displacements in r²SCAN+rVV10", "program": "Our DFT code for the forces and phonopy 4.13 for the interpolation, with our own scripts for the force constants and sums", "known_error": "In our tests of r²SCAN, 11 of 136 crystals with a measured structure had an imaginary mode, and in 7 crystals whose lowest mode was at 20i to 73i cm⁻¹, VASP's lay within 9 cm⁻¹ of it."}, "notes": ["The force constants are from frozen waves at 8 distinct wavevectors, on a superlattice that is at least 9 Å across.", "The LO–TO splitting is from Born charges and ε∞ found by perturbation theory in our DFT code with r²SCAN.", "The optical frequencies at Γ are without the shift of the longitudinal modes.", "The zone's boundary is listed only where a wave doubles the cell.", "The dispersion's lines are in the reciprocal axes of the conventional cell, and run from Γ up to the wave that doubles the primitive cell. A point with * is interpolated, which is least sure for the lowest branches, and can make a real mode imaginary. At ζ = 0 the longitudinal modes have their shift for that direction. On a superlattice under 10 Å across, a low mode with * can be off by half or more, as one was in our test of HfVGe. A mode with * that lies below the lowest calculated one may be the interpolation's own error.", "A negative frequency is an imaginary one.", "Wavevectors q are in the reciprocal axes of the conventional cell.", "The remaining notes are on the crystal's structure and ground state.", "The gap in r²SCAN+rVV10 is typically 20 to 30% too narrow, by our tests."], "caution": "Some of these results are doubtful; see the notes after them.", "values": {"has_imaginary_modes": null, "highest_frequency_cm-1": 366, "optical_frequencies_at_gamma_cm-1": [25, 44, 57, 64, 70, 148, 152, 165, 169, 248, 250, 350, 357, 360, 362], "highest_longitudinal_frequency_at_gamma_cm-1": 363, "frequencies_at_zone_boundary_cm-1": {"q = (1/2, 1/2, 1/2)": [0, 33, 47, 58, 62, 69, 88, 97, 133, 137, 153, 158, 235, 236, 341, 346, 353, 360], "q = (1/2, 0, 1/2)": [17, 33, 42, 47, 49, 62, 67, 88, 135, 151, 157, 161, 234, 251, 339, 355, 359, 366], "q = (0, 0, 1/2)": [18, 19, 30, 33, 42, 48, 54, 72, 147, 154, 165, 169, 248, 251, 351, 358, 359, 362], "q = (0, 1/2, 1/2)": [23, 36, 38, 47, 51, 61, 70, 95, 134, 147, 156, 161, 235, 246, 344, 350, 361, 363], "q = (1/2, 1/2, 0)": [23, 27, 47, 53, 60, 73, 90, 95, 132, 138, 154, 157, 234, 237, 341, 345, 355, 359], "q = (1/2, 0, 0)": [28, 31, 35, 48, 54, 60, 68, 90, 135, 150, 157, 162, 234, 250, 339, 354, 359, 366], "q = (0, 1/2, 0)": [30, 35, 40, 40, 53, 59, 70, 95, 134, 145, 158, 161, 236, 246, 343, 351, 361, 363]}, "dispersion_cm-1": {"(ζ, 0, 0)": {"ζ = 0": [0, 0, 0, 25, 44, 57, 64, 70, 148, 152, 165, 169, 248, 250, 350, 357, 360, 363], "ζ = 1/8*": [13, 17, 23, 31, 48, 55, 63, 73, 137, 153, 165, 173, 246, 250, 348, 357, 359, 363], "ζ = 1/4*": [24, 28, 33, 42, 52, 55, 62, 85, 122, 152, 163, 175, 241, 250, 344, 356, 359, 364], "ζ = 3/8*": [26, 31, 36, 48, 51, 60, 63, 94, 122, 150, 161, 167, 236, 250, 340, 355, 359, 365], "ζ = 1/2": [28, 31, 35, 48, 54, 60, 68, 90, 135, 150, 157, 162, 234, 250, 339, 354, 359, 366]}, "(0, ζ, 0)": {"ζ = 0": [0, 0, 0, 25, 44, 58, 64, 70, 148, 152, 165, 169, 248, 250, 350, 358, 360, 362], "ζ = 1/24*": [-3, 5, 9, 27, 45, 58, 64, 70, 147, 151, 166, 170, 248, 250, 350, 358, 360, 362], "ζ = 1/8*": [10, 15, 19, 37, 46, 59, 62, 70, 140, 150, 165, 173, 248, 248, 350, 356, 360, 362], "ζ = 1/4*": [21, 27, 31, 42, 56, 58, 65, 79, 126, 149, 162, 175, 243, 247, 349, 352, 361, 362], "ζ = 3/8*": [28, 34, 37, 42, 53, 61, 67, 95, 122, 148, 159, 169, 238, 247, 345, 351, 362, 363], "ζ = 1/2": [30, 35, 40, 40, 53, 59, 70, 95, 134, 145, 158, 161, 236, 246, 343, 351, 361, 363]}, "(0, 0, ζ)": {"ζ = 0": [0, 0, 0, 25, 44, 57, 64, 70, 148, 152, 165, 169, 248, 251, 350, 357, 360, 362], "ζ = 1/8*": [5, 8, 12, 25, 44, 56, 63, 70, 148, 152, 165, 169, 248, 251, 350, 357, 359, 362], "ζ = 1/4*": [11, 15, 22, 27, 41, 54, 60, 71, 148, 153, 165, 169, 248, 251, 350, 358, 359, 362], "ζ = 3/8*": [15, 19, 27, 33, 39, 51, 56, 72, 147, 153, 165, 169, 248, 251, 351, 358, 359, 362], "ζ = 1/2": [18, 19, 30, 33, 42, 48, 54, 72, 147, 154, 165, 169, 248, 251, 351, 358, 359, 362]}}, "density_of_states": {"bin_width_cm-1": 20, "percent_of_modes": [1, 13, 15, 10, 6, 1, 7, 4, 10, 0, 0, 5, 6, 0, 0, 0, 0, 15, 7], "percent_imaginary": "<0.1"}, "mean_frequency_cm-1": null, "zero_point_energy_meV_per_atom": null, "vibrational_entropy_J_per_K_mol_atoms": null, "isochoric_heat_capacity_J_per_K_mol_atoms": null}, "structure": {"cell": {"a": 4.681, "b": 4.646, "c": 8.367, "alpha": 86.82, "beta": 70.66, "gamma": 85.27}, "sites": [["Se", "1a", 0, 0, 0], ["Se", "1a", -0.0009, 0.3594, 0.3966], ["Se", "1a", 0.3167, 1.0237, 0.4926], ["Se", "1a", 0.7984, 0.6817, 0.8636], ["S", "1a", 0.6353, 0.3498, 0.0663], ["S", "1a", 0.5599, 0.3081, 0.5997]], "relaxed_in": "r²SCAN+rVV10", "starting_structure": "a calculated one from the Alexandria database"}, "ground_state": {"method": "r²SCAN+rVV10", "program": "our DFT code", "energy_above_hull_meV_per_atom": 56, "magnetic_order": "none"}, "notes_on_the_results": {"notes": ["It isn't settled whether any mode is imaginary. The lowest calculated mode is 0 cm⁻¹ at q = (1/2, 1/2, 1/2). That mode's stiffness is within the calculation's noise of zero. It has 81% of its kinetic energy on Se and 19% on S. S moves furthest.", "The sums over the modes don't count as values, since they need every mode to be real, which is in doubt. With every imaginary mode taken as a real one of the same size, the sums over the zone give a mean frequency of 162 cm⁻¹, a zero-point energy of 30.1 meV per atom, and at 298 K an entropy of 40.6 and a heat capacity of 23.2 J/(K·mol of atoms). The lowest gap in the spectrum runs from 97 to 114 cm⁻¹.", "The remaining notes are on the crystal's structure and ground state.", "The crystal's relaxation moved far from the starting structure.", "Another structure of this formula, one built by analogy with a form of TeSe₂, in space group C2, lies 20 meV per atom below the crystal."]}, "run_times": {"this_property": ["Our DFT code, r²SCAN+rVV10 single point, 37 runs (6 atoms, 192 k-points): 23 to 38 s each on 4 vCPUs (AMD EPYC), summing to 17 min.", "Our DFT code, r²SCAN+rVV10 single point, 126 runs (12 atoms, 96 k-points): 8 to 19 s each on 16 vCPUs (AMD EPYC), summing to 28 min.", "Our DFT code, r²SCAN DFPT permittivity and Born charges with their ground state (6 atoms, 90 k-points, further k-points of its own for the field's response): 26 s on 16 vCPUs (AMD EPYC).", "phonopy, phonon spectrum and thermal properties from given force constants (6 atoms): 3 s on 4 vCPUs (Intel Xeon).", "phonopy, phonon density of states from given force constants (6 atoms): 2 s on 4 vCPUs (Intel Xeon).", "phonopy, phonon dispersion from given force constants (6 atoms): 2 s on 4 vCPUs (Intel Xeon).", "Together these used 8.8 vCPU-hours."]}}